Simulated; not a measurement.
{"material": "Hf0.75Zr0.25O2 with Si on 6.25% of the cation sites, stress-free", "wanted": "its permittivity, stiffness and piezoelectric constants", "series": ["Fluorite oxides with 2 Si on cation sites, in a cell of 32 formula units, stress-free: the host changes", "Hf0.75Zr0.25O2 with n Si on cation sites, in a cell of 32 formula units, stress-free: the number n changes", "Hf0.75Zr0.25O2 with 2 X on cation sites, in a cell of 32 formula units, stress-free: the element X changes"], "method": "Plane-wave PAW DFT in our DFT code, at 0 K, in a neutral periodic cell of 32 formula units, Hf23Zr7Si2O64, with a smooth cutoff centred at 570 eV (510 in HSE06). Structures were searched with the learned potential PET-MAD, and relaxed on the forces of r²SCAN+rVV10. The cations are in one fixed quasi-random arrangement. The search for the tetragonal phase leans against forms in which Hf and Zr lose their eighth bond, so such a form can lie lower. The cell's edges are relaxed and its angles held, but for the monoclinic one. Values in r²SCAN, PBEsol, LDA and HSE06 are each relaxed again in that functional, on its own lattice. Gaps are between the last filled and the first empty level on four k-points that include Γ, after a search for lower electronic states. Optical permittivities and Born charges are by perturbation theory, on k-points that our DFT code refines. The ions' harmonic response, the stiffness and the Berry phases are by finite differences on the k-point (¼, ¼, ¼), and in HSE06 on those four points.", "definitions": "Permittivities are relative and at fixed strain, stiffnesses are at fixed field, and piezoelectric constants are the proper ones. All are those of one domain, with no part from moving walls, hopping defects or a change of phase. Axes 1, 2 and 3 are x, y and z, which lie along or near each cell's a, b and c. In the polar phase a is the long axis, and c points along the polarisation as counted from the fluorite structure. The tetragonal phase has a cell like the fluorite's, and its fourfold axis is that of its largest shift, which is usually a. d33f is along c, with the plane across it clamped. A mean is a third of the trace. The effective polar frequency is that at which one vibration with all the Born charges' strength would give the ions' part of the permittivity. The shifts are means along axis 3, for a field or a strain along it, and linearity is tested only there. Coordinations are Hoppe's effective ones.", "known_errors": ["Mean errors of r²SCAN+rVV10 against measurements at room temperature, with marks that were set beforehand: monoclinic and polar fluorites' static permittivity, 17% on 4 values (mark 25%); bulk yttria-stabilised zirconia's static permittivity, 21% on 4 values (mark 20%) and 44% on 1 change with doping, which misses; doped tetragonal and cubic films' static permittivity, 41% on 6 values (mark 25%), which misses; yttria-stabilised zirconia's optical permittivity, 9% on 1 value (mark 10%).", "For HfO2 and its alloys alone, the sizes were off by these amounts: static permittivity −31 to +145% (8 values).", "For ZrO2 and its alloys alone, the sizes were off by these amounts: static permittivity −11 to +27% (6 values); optical permittivity +9% (1 value).", "Laboratories differ by up to about half on these permittivities. Stiffnesses, piezoelectric constants, strained films and uncompensated vacancies weren't checked against measurements.", "Against denser k-meshes, in one or two doped cells, the semilocal permittivities, stiffnesses and e33 moved by 0.2% at most, and the shears' e by under 2%, but the one k-point splits tetragonal HfO2's two equal principal values by up to 6%.", "In 16 polar cells VASP, along our DFT code's patterns of shifts, differed on average by 2.9% in the ions' part of ε33, 3.7% in e33 and 0.6% in C33.", "In 3 doped hafnias, the standard deviation between two or three quasi-random arrangements was 0 to 2% in the monoclinic phase's mean static permittivity, 1 to 5% in the polar one's, 18 to 39% in the tetragonal one's and 7 to 43% in e33.", "In 5 doped zirconias, the standard deviation between two or three quasi-random arrangements was 0 to 1% in the monoclinic phase's mean static permittivity, 1 to 10% in the polar one's, 2 to 7% in the tetragonal one's and 3 to 32% in e33."], "doubts": ["Some of these results are doubtful; see the notes after them."], "phases": {"polar orthorhombic (Pca2₁)": {"mean_static_permittivity": {"r²SCAN+rVV10": 24.6, "r²SCAN": 25.8, "PBEsol": 25.9, "LDA": 24.7, "HSE06": 25.3}, "static_permittivity_11_22_33": {"r²SCAN+rVV10": [18.9, 26.9, 28.0], "r²SCAN": [19.2, 28.4, 29.9], "PBEsol": [20.1, 29.0, 28.7], "LDA": [19.4, 27.8, 26.9], "HSE06": [18.8, 27.2, 30.0]}, "mean_optical_permittivity": {"r²SCAN+rVV10": 4.71, "r²SCAN": 4.68, "PBEsol": 5.12, "LDA": 5.14, "HSE06": 4.39}, "e33_C_per_m2": {"r²SCAN+rVV10": -2.1, "r²SCAN": -2.29, "PBEsol": -1.96, "LDA": -1.91, "HSE06": -2.6}, "e31_C_per_m2": {"r²SCAN+rVV10": -2.48, "r²SCAN": -3.05, "PBEsol": -2.41, "LDA": -1.96, "HSE06": -3.57}, "e32_C_per_m2": {"r²SCAN+rVV10": -1.63, "r²SCAN": -1.62, "PBEsol": -1.61, "LDA": -1.63, "HSE06": -1.75}, "e15_C_per_m2": {"r²SCAN+rVV10": -0.57, "r²SCAN": -0.68, "PBEsol": -0.57, "LDA": -0.44, "HSE06": -0.78}, "e24_C_per_m2": {"r²SCAN+rVV10": 0.77, "r²SCAN": 0.69, "PBEsol": 0.89, "LDA": 1.07, "HSE06": 0.49}, "d33_pm_per_V": {"r²SCAN+rVV10": -3.8, "r²SCAN": -5.0, "PBEsol": -3.5, "LDA": -3.2, "HSE06": -7.7}, "d31_pm_per_V": {"r²SCAN+rVV10": -7.1, "r²SCAN": -12.0, "PBEsol": -7.0, "LDA": -4.1, "HSE06": -19.8}, "d32_pm_per_V": {"r²SCAN+rVV10": -0.6, "r²SCAN": 0.8, "PBEsol": -0.9, "LDA": -1.6, "HSE06": 2.2}, "d15_pm_per_V": {"r²SCAN+rVV10": -12.5, "r²SCAN": -22.9, "PBEsol": -12.9, "LDA": -7.5, "HSE06": -47.4}, "d24_pm_per_V": {"r²SCAN+rVV10": 9.0, "r²SCAN": 8.0, "PBEsol": 11.4, "LDA": 13.5, "HSE06": 5.2}, "d33f_pm_per_V": {"r²SCAN+rVV10": -5.59, "r²SCAN": -6.49, "PBEsol": -5.42, "LDA": -4.91, "HSE06": -8.04}, "C11_C22_C33_GPa": {"r²SCAN+rVV10": [299, 392, 379], "r²SCAN": [249, 387, 364], "PBEsol": [292, 370, 364], "LDA": [343, 387, 387], "HSE06": [205, 386, 352]}, "C23_C13_C12_GPa": {"r²SCAN+rVV10": [138, 82, 127], "r²SCAN": [134, 55, 112], "PBEsol": [132, 85, 122], "LDA": [141, 111, 139], "HSE06": [126, 26, 98]}, "C44_C55_C66_GPa": {"r²SCAN+rVV10": [86, 46, 103], "r²SCAN": [84, 30, 95], "PBEsol": [79, 45, 96], "LDA": [82, 58, 104], "HSE06": [86, 18, 94]}, "Hill_bulk_and_shear_moduli_GPa": {"r²SCAN+rVV10": [192, 89], "r²SCAN": [170, 78], "PBEsol": [186, 84], "LDA": [209, 93], "HSE06": [145, 67]}, "gap_eV": {"r²SCAN+rVV10": 4.71, "r²SCAN": 4.73, "PBEsol": 4.16, "LDA": 4.15, "HSE06": 5.93}, "lattice_constants_A": {"r²SCAN+rVV10": [5.281, 4.997, 5.027], "r²SCAN": [5.309, 5.006, 5.043], "PBEsol": [5.272, 4.995, 5.022], "LDA": [5.216, 4.957, 4.978], "HSE06": [5.313, 5.001, 5.045]}, "what_explains_them_in_r²SCAN+rVV10": {"volume_per_cation_site_A3": 33.16, "density_g_per_cm3": 9.113, "by_element": {"Si": {"coordination": 5.3, "bond_A": 1.796, "bader_charge_e": 3.3, "mean_born_charge_e": 4.38, "shift_against_O_pm_per_MV_per_cm": 0.41, "shift_against_O_pm_per_percent_of_strain": 0.24}, "Hf": {"coordination": 6.3, "bond_A": 2.113, "bader_charge_e": 2.73, "mean_born_charge_e": 5.21, "shift_against_O_pm_per_MV_per_cm": 1.05, "shift_against_O_pm_per_percent_of_strain": -1.47}, "Zr": {"coordination": 6.6, "bond_A": 2.137, "bader_charge_e": 2.69, "mean_born_charge_e": 5.27, "shift_against_O_pm_per_MV_per_cm": 0.9, "shift_against_O_pm_per_percent_of_strain": -1.37}, "O": {"coordination": 3.1, "bond_A": 2.082, "bader_charge_e": -1.38, "mean_born_charge_e": -2.58}}, "largest_shear_stress_that_the_held_shape_leaves_GPa": 1.0, "anions'_mean_polar_shift_A": 0.217, "effective_polar_frequency_per_cm": 290, "ions'_part_of_the_permittivity_33": {"linear": 23.3, "between fields of ±1 MV/cm": 23.3}, "with_the_ions_clamped": {"e33_C_per_m2": 0.52, "C33_GPa": 461}, "ions'_part_of_e33_C_per_m2": {"linear": -2.62, "between strains of ±0.5%": -2.62}}}, "tetragonal (P4₂/nmc)": {"mean_static_permittivity": {"r²SCAN+rVV10": 40.3, "r²SCAN": 43.3, "PBEsol": 41.9, "LDA": 38.6, "HSE06": 39.3}, "static_permittivity's_principal_values": {"r²SCAN+rVV10": [19.4, 41.3, 60.3], "r²SCAN": [19.7, 47.4, 62.9], "PBEsol": [20.7, 41.9, 63.1], "LDA": [20.2, 40.0, 55.7], "HSE06": [19.9, 42.0, 56.0]}, "mean_optical_permittivity": {"r²SCAN+rVV10": 4.72, "r²SCAN": 4.7, "PBEsol": 5.14, "LDA": 5.15, "HSE06": 4.42}, "gap_eV": {"r²SCAN+rVV10": 4.8, "r²SCAN": 4.83, "PBEsol": 4.26, "LDA": 4.25, "HSE06": 6.02}, "lattice_constants_A": {"r²SCAN+rVV10": [5.195, 5.048, 5.036], "r²SCAN": [5.219, 5.057, 5.047], "PBEsol": [5.184, 5.046, 5.032], "LDA": [5.125, 5.007, 4.992], "HSE06": [5.206, 5.058, 5.043]}, "share_of_Hf_and_Zr_with_eight_bonds_of_those_that_vacancies_allow": {"r²SCAN+rVV10": 0.6, "r²SCAN": 0.63, "PBEsol": 0.6, "LDA": 0.63, "HSE06": 0.57}, "no_value": {"r²SCAN+rVV10": "It's unstable against some strain, so nothing that rests on its stiffness is given."}, "what_explains_them_in_r²SCAN+rVV10": {"volume_per_cation_site_A3": 33.01, "density_g_per_cm3": 9.155, "by_element": {"Si": {"coordination": 4.0, "bond_A": 1.673, "bader_charge_e": 3.31, "mean_born_charge_e": 3.87, "shift_against_O_pm_per_MV_per_cm": 0.12}, "Hf": {"coordination": 6.4, "bond_A": 2.123, "bader_charge_e": 2.74, "mean_born_charge_e": 5.23, "shift_against_O_pm_per_MV_per_cm": 2.03}, "Zr": {"coordination": 6.6, "bond_A": 2.138, "bader_charge_e": 2.7, "mean_born_charge_e": 5.34, "shift_against_O_pm_per_MV_per_cm": 1.45}, "O": {"coordination": 3.0, "bond_A": 2.068, "bader_charge_e": -1.38, "mean_born_charge_e": -2.58}}, "largest_shear_stress_that_the_held_shape_leaves_GPa": 1.4, "anions'_mean_tetragonal_shift_along_a_b_c_A": [0.31, 0.0, 0.08], "effective_polar_frequency_per_cm": 215, "ions'_part_of_the_permittivity_33": {"linear": 42.6, "between fields of ±1 MV/cm": 42.4}}}, "monoclinic (P2₁/c)": {"mean_static_permittivity": {"r²SCAN+rVV10": 17.5, "r²SCAN": 17.8, "PBEsol": 18.4, "LDA": 17.7, "HSE06": 17.2}, "static_permittivity's_principal_values": {"r²SCAN+rVV10": [15.0, 17.7, 19.8], "r²SCAN": [15.1, 18.0, 20.2], "PBEsol": [15.9, 18.6, 20.6], "LDA": [15.4, 18.0, 19.9], "HSE06": [14.8, 17.4, 19.4]}, "mean_optical_permittivity": {"r²SCAN+rVV10": 4.55, "r²SCAN": 4.52, "PBEsol": 4.93, "LDA": 4.95, "HSE06": 4.25}, "Hill_bulk_and_shear_moduli_GPa": {"r²SCAN+rVV10": [207, 94]}, "gap_eV": {"r²SCAN+rVV10": 4.55, "r²SCAN": 4.56, "PBEsol": 3.95, "LDA": 3.87, "HSE06": 5.74}, "lattice_constants_A": {"r²SCAN+rVV10": [5.337, 5.114, 5.1], "r²SCAN": [5.353, 5.128, 5.114], "PBEsol": [5.323, 5.108, 5.112], "LDA": [5.271, 5.064, 5.072], "HSE06": [5.346, 5.133, 5.112]}, "what_explains_them_in_r²SCAN+rVV10": {"angles_deg": [90.0, 90.0, 99.5], "volume_per_cation_site_A3": 34.32, "density_g_per_cm3": 8.806, "by_element": {"Si": {"coordination": 4.4, "bond_A": 1.722, "bader_charge_e": 3.29, "mean_born_charge_e": 4.08, "shift_against_O_pm_per_MV_per_cm": 0.38}, "Hf": {"coordination": 6.5, "bond_A": 2.114, "bader_charge_e": 2.72, "mean_born_charge_e": 5.12, "shift_against_O_pm_per_MV_per_cm": 0.52}, "Zr": {"coordination": 6.6, "bond_A": 2.133, "bader_charge_e": 2.69, "mean_born_charge_e": 5.21, "shift_against_O_pm_per_MV_per_cm": 0.52}, "O": {"coordination": 3.1, "bond_A": 2.074, "bader_charge_e": -1.38, "mean_born_charge_e": -2.54}}, "largest_shear_stress_that_the_held_shape_leaves_GPa": 0.6, "effective_polar_frequency_per_cm": 350, "ions'_part_of_the_permittivity_33": {"linear": 13.1, "between fields of ±1 MV/cm": 13.1}}}}, "changes": {"from": "Hf0.75Zr0.25O2, stress-free", "the polar phase's mean static permittivity": {"r²SCAN+rVV10": 2.7, "r²SCAN": 3.2, "PBEsol": 2.7, "LDA": 2.8, "HSE06": 3.6, "methods_agree_on_the_sign": "yes"}, "the polar phase's e33, in C/m²": {"r²SCAN+rVV10": -0.64, "r²SCAN": -0.97, "PBEsol": -0.57, "LDA": -0.37, "HSE06": -1.28, "methods_agree_on_the_sign": "yes"}, "the polar phase's d33 with its plane clamped, in pm/V": {"r²SCAN+rVV10": -1.95, "r²SCAN": -3.21, "PBEsol": -1.81, "LDA": -1.02, "HSE06": -4.83, "methods_agree_on_the_sign": "yes"}, "the tetragonal phase's mean static permittivity": {"r²SCAN+rVV10": -28.6, "r²SCAN": -53.0, "PBEsol": -31.0, "LDA": -12.0, "HSE06": -31.8, "methods_agree_on_the_sign": "yes"}, "the monoclinic phase's mean static permittivity": {"r²SCAN+rVV10": -0.4, "r²SCAN": -0.4, "PBEsol": -0.4, "LDA": -0.3, "HSE06": -0.3, "methods_agree_on_the_sign": "yes"}}, "r²SCAN+rVV10_structure_of_the_polar_phase": {"cell_A": [[10.563, 0.0, 0.0], [0.0, 9.994, 0.0], [0.0, 0.0, 10.053]], "fractional_positions": {"Si": "0.9720 0.0137 0.9991; 0.7837 0.5025 0.7337", "Hf": "0.9830 0.9897 0.5003; 0.0204 0.7638 0.2463; 0.9915 0.4981 0.5012; 0.0122 0.2451 0.7406; 0.7713 0.9966 0.2392; 0.7248 0.7347 0.9822; 0.7374 0.7578 0.4972; 0.7708 0.4908 0.2571; 0.7410 0.2665 0.5136; 0.4914 0.9912 0.9982; 0.5097 0.7449 0.7427; 0.5221 0.7554 0.2495; 0.4725 0.4852 0.0069; 0.4822 0.4958 0.4995; 0.5135 0.2584 0.7510; 0.5235 0.2589 0.2591; 0.2679 0.9942 0.7537; 0.2761 0.9917 0.2522; 0.2343 0.7574 0.0041; 0.2315 0.7614 0.5048; 0.2623 0.4879 0.2526; 0.2281 0.2479 0.0001; 0.2390 0.2561 0.4989", "Zr": "0.0094 0.7687 0.7647; 0.9763 0.4933 0.9934; 0.0156 0.2544 0.2505; 0.7616 0.9884 0.7556; 0.7285 0.2647 0.9992; 0.4906 0.9909 0.5015; 0.2558 0.4939 0.7514", "O": "0.8512 0.8511 0.8764; 0.8843 0.8571 0.6227; 0.8644 0.8566 0.3670; 0.9297 0.8978 0.1198; 0.9186 0.5924 0.8115; 0.8137 0.5900 0.5827; 0.9321 0.5963 0.3306; 0.8203 0.6007 0.0861; 0.8230 0.3888 0.8671; 0.8920 0.3732 0.6351; 0.8697 0.3563 0.3807; 0.8851 0.3559 0.1214; 0.9332 0.0903 0.8463; 0.8334 0.1077 0.5973; 0.9321 0.0937 0.3312; 0.8268 0.0946 0.0635; 0.6034 0.8732 0.8691; 0.6391 0.8935 0.6219; 0.6180 0.8943 0.3702; 0.6576 0.8778 0.1179; 0.6827 0.6228 0.8087; 0.5668 0.6631 0.5641; 0.6828 0.6539 0.3256; 0.5637 0.6509 0.0695; 0.5811 0.3647 0.8999; 0.6587 0.4015 0.6561; 0.6197 0.3940 0.3920; 0.6351 0.3953 0.1380; 0.6747 0.1463 0.8328; 0.5763 0.1637 0.5754; 0.6908 0.1595 0.3313; 0.5769 0.1452 0.0922; 0.3547 0.8574 0.8772; 0.3858 0.8569 0.6283; 0.3686 0.8528 0.3780; 0.4059 0.8611 0.1258; 0.4240 0.5907 0.8288; 0.3204 0.5966 0.5782; 0.4326 0.5881 0.3207; 0.3107 0.5899 0.0795; 0.3423 0.3598 0.8783; 0.3905 0.3602 0.6274; 0.3671 0.3574 0.3788; 0.3840 0.3472 0.1306; 0.4314 0.0933 0.8269; 0.3231 0.0925 0.5771; 0.4363 0.0942 0.3296; 0.3209 0.0868 0.0705; 0.0888 0.9064 0.9107; 0.1332 0.8956 0.6409; 0.1161 0.8950 0.3865; 0.1683 0.8638 0.1526; 0.1704 0.6605 0.8305; 0.0696 0.6603 0.5828; 0.1794 0.6518 0.3347; 0.0628 0.6537 0.0735; 0.0919 0.3828 0.8703; 0.1395 0.3888 0.6220; 0.1158 0.3912 0.3749; 0.1346 0.3836 0.1224; 0.1798 0.1582 0.8175; 0.0732 0.1553 0.5688; 0.1861 0.1584 0.3198; 0.0649 0.1322 0.0703"}}, "notes_on_the_results": {"doubts": ["The polar phase's softest strain has a modulus of 45 GPa in r²SCAN+rVV10, 30 GPa in r²SCAN, 44 GPa in PBEsol, 58 GPa in LDA and 16 GPa in HSE06, so the constants d that involve it are uncertain.", "In every method the tetragonal cell has distorted with the cell's own period, and only 57 to 63% of the Hf and Zr that could have eight bonds keep them. That can halve its permittivity.", "In r²SCAN+rVV10 the tetragonal cell would deform if it were wholly free, so its permittivity is only that of a held cell. The other methods weren't tested for that."]}, "run_times": ["one phase's search with PET-MAD, and its r²SCAN+rVV10 relaxations in our DFT code, 6 runs (96 atoms): 186 to 508 s each on 8 vCPUs (AMD EPYC, Intel Xeon).", "r²SCAN+rVV10 relaxations and responses to fields and strains, for 3 phases, in our DFT code (96 atoms): 3,275 s on 16 vCPUs (AMD EPYC).", "the phases relaxed again in r²SCAN, in our DFT code, with steps from PET-MAD (96 atoms): 333 s on 8 vCPUs (Intel Xeon).", "r²SCAN relaxations and responses to fields and strains, for 3 phases, in our DFT code (96 atoms): 3,224 s on 16 vCPUs (AMD EPYC 9755).", "the phases relaxed again in PBEsol, in our DFT code, with steps from PET-MAD (96 atoms): 125 s on 8 vCPUs (AMD EPYC).", "PBEsol relaxations and responses to fields and strains, for 3 phases, in our DFT code (96 atoms): 1,826 s on 16 vCPUs (Intel Xeon).", "the phases relaxed again in LDA, in our DFT code, with steps from PET-MAD (96 atoms): 258 s on 8 vCPUs (Intel Xeon).", "LDA relaxations and responses to fields and strains, for 3 phases, in our DFT code (96 atoms): 1,844 s on 16 vCPUs (Intel Xeon 6975P-C).", "HSE06 relaxations and responses to fields and strains, for 3 phases, in our DFT code (96 atoms): 510 s on one H100."]}